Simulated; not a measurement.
{"formula": "V4AlC2Sb", "space_group": "P-6m2", "property": "relaxed structure and formation energy", "method": {"name": "r²SCAN", "program": "dft", "known_error": "On magnetic metals in our tests, it missed measured formation enthalpies by 0.08 eV per atom and volumes by 2% on average. Its competing phases and elements may have used any of our builds. Put on one zero, their energies agreed within 0.13 meV per atom in nine of ten, but about one magnetic run in fifty ended in another state."}, "notes": ["A learned potential took the relaxation's first steps, and DFT finished it. No distortion of lower symmetry was looked for, except any that an order of spins or orbitals brings, so the crystal may be unstable against one.", "The values with spin–orbit coupling rest on a further run, with no atom moved and the spins started along c. All the others leave it out.", "The hull is built from a list of measured and predicted phases of these elements, in the same method. Most of those were relaxed by a learned potential and then loosely by DFT, which in a few left the potential's cell as it was.", "In our tests the cohesive energies of 22 transition metals missed by 0.4 eV per atom on average, and a compound carries its elements' errors in proportion.", "The states at the Fermi level are averaged over about 0.1 eV.", "A label such as V1 counts that element's sites, in the structure's order.", "Our list of phases has no other structure of this formula, so none was compared."], "caution": "Some of these results are doubtful; see the notes after them.", "values": {"formation_energy_eV_per_atom": -0.412, "energy_above_hull_meV_per_atom": 129, "cohesive_energy_eV_per_atom": 5.42, "band_gap_eV": 0.0, "states_at_fermi_level_per_eV_per_atom": 0.58, "unenhanced_sommerfeld_coefficient_mJ_per_K2_per_mol_of_atoms": 1.37, "density_g_per_cm3": 6.13, "volume_Å3_per_atom": 12.74, "magnetic_order": "antiferromagnetic", "kind_of_order_is_decided_in_this_method": false, "net_moment_μB_per_formula_unit": 0.0, "formation_energy_with_spin_orbit_eV_per_atom": -0.411, "band_gap_with_spin_orbit_eV": 0.0, "states_at_fermi_level_with_spin_orbit_per_eV_per_atom": 0.58, "dimensions_of_bonding": 3, "is_polar": false, "nearest_neighbours_Å": {"V–C": 2.04, "V–Al": 2.75, "V–Sb": 2.8}, "neighbours": {"V1": "3 C at 2.04 Å, 9 V (3 at 2.73 and 6 at 3.04 Å) and 3 Sb at 2.80 Å", "V2": "3 C at 2.04 Å, 9 V (3 at 2.73 and 6 at 3.04 Å) and 3 Al at 2.75 Å", "Al": "6 V at 2.75 Å and 6 Al at 3.04 Å [anticuboctahedron]", "C": "6 V at 2.04 Å [CV₆ octahedron, angles 84 to 96°]", "Sb": "6 V at 2.80 Å and 6 Sb at 3.04 Å [anticuboctahedron]"}, "lowest_mixture_of_other_formulas": [{"formula": "V12Al3C8", "space_group": "P6_3/mcm", "share_of_atoms": 0.575, "formation_energy_eV_per_atom": -0.636, "structure_is_from": "the Materials Project"}, {"formula": "V2AlC", "space_group": "P6_3/mmc", "share_of_atoms": 0.2, "formation_energy_eV_per_atom": -0.59, "structure_is_from": "the Materials Project"}, {"formula": "V3Sb4", "space_group": "C2/m", "share_of_atoms": 0.175, "formation_energy_eV_per_atom": -0.247, "structure_is_from": "Alexandria"}, {"formula": "VSb", "space_group": "Cmcm", "share_of_atoms": 0.05, "formation_energy_eV_per_atom": -0.275, "structure_is_from": "the Materials Project"}], "energy_above_that_mixture_meV_per_atom": 129}, "structure": {"cell": {"a": 3.035, "c": 12.778}, "sites": [["V", "2g", 0, 0, 0.3293], ["V", "2h", "1/3", "2/3", 0.1654], ["Al", "1a", 0, 0, 0], ["C", "2i", "2/3", "1/3", 0.2472], ["Sb", "1d", "1/3", "2/3", 0.5]], "relaxed_in": "r²SCAN", "before_relaxation": {"source": "a calculated one from the Open Quantum Materials Database", "space_group": "P-6m2", "cell": {"a": 3.048, "c": 12.755}, "sites": [["V", "2g", 0, 0, 0.3294], ["V", "2h", "1/3", "2/3", 0.1654], ["Al", "1a", 0, 0, 0], ["C", "2i", "2/3", "1/3", 0.2476], ["Sb", "1d", "1/3", "2/3", 0.5]]}}, "notes_on_the_results": {"notes": ["Through its 3 C, each V shares edges with 3 V, and corners with 9 V (V–C–V 96 to 180°). That count leaves out Al and Sb.", "The formation energy is relative to bcc V, fcc Al, graphite and rhombohedral Sb.", "The magnetic order is undecided, since the lowest states are too close to rank with confidence. DFT often gives a metal weak moments that the real one lacks, so this one's may not be real."]}, "run_times": {"relaxation_and_ground_state": ["The learned potential PET-OMat, first guess at the structure, which DFT may not use (8 atoms): 10 s on 4 vCPUs (AMD EPYC).", "r²SCAN single point, 8 runs: from 5 s (8 atoms, 432 k-points, light settings) to 29 s (16 atoms, 288 k-points, spin-polarised, light settings) on 4 vCPUs, summing to 2.1 min.", "r²SCAN single point, 8 runs (spin-polarised): from 8 s (16 atoms, 216 k-points, light settings) to 30 s (32 atoms, 108 k-points, light settings) on 16 vCPUs, summing to 2.2 min.", "r²SCAN relaxation, 2 runs (spin-polarised, 5 steps): 10 s (8 atoms, 432 k-points) and 15 s (16 atoms, 180 k-points) on 16 vCPUs (AMD EPYC).", "r²SCAN single point, 2 runs (8 atoms, 432 k-points, spin-polarised, light settings): 62 to 66 s each on 4 vCPUs (AMD EPYC).", "r²SCAN single point with band energies (16 atoms, 512 k-points, bands at 214 k-points, spin-polarised): 36 s on 16 vCPUs (AMD EPYC).", "r²SCAN single point with density of states (16 atoms, 120 k-points, 960-point k-mesh for the density of states, spin-polarised): 23 s on 16 vCPUs (AMD EPYC).", "r²SCAN+SOC single point with density of states (16 atoms, 120 k-points, 960-point k-mesh for the density of states): 65 s on 16 vCPUs (AMD EPYC).", "Together these used 93 vCPU-minutes."]}}